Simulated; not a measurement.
{"formula": "GaSbS3", "space_group": "Pnma", "property": "refractive index and optical absorption", "method": {"name": "r²SCAN+rVV10 by independent particles, moved to HSE06's gap, without excitons, local fields, phonons or spin–orbit coupling", "program": "dft", "known_error": "In our tests on 54 crystals with direct gaps over 1.2 eV, it missed the refractive index measured below the gap by 3% on average, while Abbe numbers were about a quarter too high, and absorption near the edge was often only half the measured."}, "notes": ["Local fields would lower the index and the absorption most for light polarised perpendicular to its layers. In our tests on four layered semiconductors, that index less the one within the layers was 0.2 to 0.6 too high, so a large birefringence may be half the real one, and a small one many times too small or of the wrong sign. If p, d or f levels of Sb form a band edge, spin–orbit coupling mixes them, which can brighten a weak or forbidden transition, though not one that parity forbids, and can shrink the spread between polarisations.", "The onsets share the error of HSE06's gap. In our tests on 150 semiconductors to which it gave 1 to 4 eV, HSE06 missed the measured gap by 0.3 eV on average, and was up to about 1 eV too narrow in ionic ones.", "Coordinates of k are in the reciprocal axes of the conventional cell.", "The remaining notes are on the crystal's structure and ground state.", "The gap in r²SCAN+rVV10 is typically 20 to 30% too narrow, by our tests."], "structure": {"cell": {"a": 9.093, "b": 3.841, "c": 13.016}, "sites": [["Ga", "4c", 0.0933, 0.25, 0.0738], ["Sb", "4c", 0.0237, 0.25, 0.6284], ["S", "4c", 0.0529, 0.25, 0.8974], ["S", "4c", 0.148, 0.25, 0.462], ["S", "4c", 0.277, 0.25, 0.1863]], "relaxed_in": "r²SCAN+rVV10", "starting_structure": "a guess, made by putting other elements into another crystal's structure, and relaxing or resizing it with learned potentials"}, "values": {"refractive_index_at_long_wavelengths": 2.9, "electronic_permittivity": 8.38, "refractive_index_at_589_nm": 3.22, "refractive_index_at_589_nm_by_polarisation": {"along a": 3.18, "along b": 3.42, "along c": 3.06}, "birefringence_at_long_wavelengths": 0.259, "birefringence_at_589_nm": 0.359, "abbe_number": null, "onset_of_direct_absorption_at_1_per_μm_eV": 2.36, "onset_above_band_gap_eV": 0.2, "onset_of_direct_absorption_at_10_per_μm_eV": 3.1, "direct_absorption_at_589_nm_per_μm": 0, "efficiency_of_an_ideal_solar_cell_0.5_μm_thick_by_direct_absorption_percent": 12.5}, "ground_state": {"method": "r²SCAN+rVV10", "program": "dft", "energy_above_hull_meV_per_atom": 33, "magnetic_order": "none"}, "notes_on_the_results": {"notes": ["Every transition is moved up by 0.52 eV, which makes the least direct gap 2.33 eV, as in HSE06. The band gap in HSE06 is 2.16 eV, and without phonons nothing is absorbed between the two.", "The transition across r²SCAN+rVV10's least direct gap, at a point near k = (0, 0.08, 0), is weak: its Kane energy 2|p|²/m is 0.25 eV, as a mean over polarisations (0.76 along a, 0.00 along b and 0.00 along c). The first transition at that point whose mean Kane energy is 1 eV or more lies 1.23 eV higher.", "Some polarisation reaches 1 per μm at 2.33 eV, and at 2.50 eV all of them do, a spread of 0.16 eV. By axis, it is first reached at 2.33 eV along a, 2.49 eV along b and 2.50 eV along c. In between, the strongest absorption falls back to 1.8 per μm, at 2.49 eV.", "Up to 9 eV, the mean ε₂, smoothed by 0.1 eV, has a peak of 14 at 4.5 eV.", "The mean index rises by 0.3598 from 656 to 486 nm, for an Abbe number of 6.2, which doesn't count, since the crystal absorbs at or near those wavelengths.", "Sunlight (AM1.5G) offers 11.4 mA/cm² above the band gap of 2.16 eV, of which a film 500 nm thick on a mirror, with no reflection at its front, absorbs 7.4 by direct transitions. With only the radiative loss of a perfect absorber with that gap, a film's efficiency would be 12.5%."]}, "run_times": {"this_property": ["HSE06 single point with band energies (20 atoms, 24 k-points, bands at 5 k-points): 35 s on 16 vCPUs (AMD EPYC).", "r²SCAN+rVV10 single point with independent-particle optics, 2 runs (20 atoms, 48 k-points): 49 s (1 k-point for the optics, 34 empty bands) and 13 min (85 empty bands, k·p interpolation between the k-points) on 4 vCPUs (AMD EPYC).", "Together these used 63 vCPU-minutes."]}}